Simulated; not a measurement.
{"formula": "C10H13Br2N", "space_group": "Fdd2", "property": "relaxed structure and formation energy", "method": {"name": "r²SCAN+rVV10", "program": "dft", "known_error": "On molecular and organic crystals with hydrogen in our tests, none with a Hubbard U, it put 14 formation energies 0.1 eV per atom below their measured enthalpies, and made volumes 5% too small, on average. Its competing phases and elements may have used any of our builds. Put on one zero, their energies agreed within 0.13 meV per atom in nine of ten, but about one magnetic run in fifty ended in another state."}, "notes": ["The hull is built from a list of measured and predicted phases of these elements, in the same method. Most of those were relaxed by a learned potential and then loosely by DFT, which in a few left the potential's cell as it was.", "The formation energy leaves out zero-point energy, which matters with so much hydrogen.", "The cohesive energy is relative to free atoms, and not to free molecules.", "An organic compound can lie far above the hull and still keep, since its bonds change only over high barriers.", "The groups are judged by their atoms' distances, and leave out bonds to metals.", "A label such as C1 counts that element's sites, in the structure's order.", "The formation energy is relative to graphite, H₂ molecules, N₂ molecules and solid Br₂.", "Our list of phases has no other structure of this formula, so none was compared.", "In a crystal of molecules, the gap in r²SCAN+rVV10 was typically 35 to 45% narrower than by G₀W₀ in our tests."], "values": {"formation_energy_eV_per_atom": -0.071, "energy_above_hull_meV_per_atom": 186, "cohesive_energy_eV_per_atom": 4.5, "band_gap_eV": 3.27, "gap_is_direct": false, "least_direct_gap_eV": 3.31, "density_g_per_cm3": 1.89, "volume_Å3_per_atom": 10.4, "magnetic_order": "none", "covalent_groups_of_non_metals_per_formula_unit": {"C10H13Br2N": 1}, "dimensions_of_bonding": 0, "is_polar": true, "nearest_neighbours_Å": {"C–H": 1.08, "C–N": 1.38, "C–Br": 1.97}, "neighbours": {"C1, C3 and C4": "1 H at 1.08 to 1.09 Å and 2 C at 1.39 to 1.41 Å (C–C–C 118 to 121°)", "C2": "1 N at 1.38 Å and 2 C at 1.41 Å", "C5": "2 H at 1.09 Å (110° apart), 1 C at 1.51 Å and 1 Br at 1.97 Å (C–C–Br 111°)", "C6": "2 H at 1.09 and 1.10 Å (106° apart), 1 N at 1.45 Å and 1 C at 1.51 Å (N–C–C 114°)", "H1, H2, H3, H4, H5, H6 and H7": "1 C at 1.08 to 1.10 Å", "N": "3 C (1 at 1.38 and 2 at 1.45 Å)", "Br": "1 C at 1.97 Å"}, "lowest_mixture_of_other_formulas": [{"formula": "CH4", "space_group": "I-43m", "share_of_atoms": 0.385, "formation_energy_eV_per_atom": -0.258, "structure_is_from": "the Materials Project"}, {"formula": "C", "share_of_atoms": 0.308}, {"formula": "NH4Br", "space_group": "P-43m", "share_of_atoms": 0.231, "formation_energy_eV_per_atom": -0.6, "structure_is_from": "the Materials Project"}, {"formula": "HBr", "space_group": "Cmc2_1", "share_of_atoms": 0.077, "formation_energy_eV_per_atom": -0.264, "structure_is_from": "the Materials Project"}], "energy_above_that_mixture_meV_per_atom": 186}, "structure": {"cell": {"a": 13.238, "b": 13.664, "c": 11.957}, "sites": [["C", "8a", 0, 0, 0], ["C", "8a", 0, 0, 0.2368], ["C", "16b", 0.0708, 0.0544, 0.0595], ["C", "16b", 0.0725, 0.0536, 0.1756], ["C", "16b", 0.0721, 0.2357, 0.6664], ["C", "16b", 0.0813, 0.0447, 0.4151], ["H", "8a", 0, 0, 0.9095], ["H", "16b", 0.0155, 0.2688, 0.7204], ["H", "16b", 0.0406, 0.2228, 0.5836], ["H", "16b", 0.0552, 0.0552, 0.5006], ["H", "16b", 0.0994, 0.1177, 0.3826], ["H", "16b", 0.1263, 0.0982, 0.0152], ["H", "16b", 0.13, 0.0959, 0.218], ["N", "8a", 0, 0, 0.3521], ["Br", "16b", 0.0959, 0.1037, 0.7278]], "relaxed_in": "r²SCAN+rVV10", "before_relaxation": {"source": "a measured one from the Crystallography Open Database", "space_group": "Fdd2", "cell": {"a": 13.682, "b": 13.926, "c": 12.215}, "sites": [["C", "8a", 0, 0, 0], ["C", "8a", 0, 0, 0.2311], ["C", "16b", 0.0683, 0.0514, 0.0573], ["C", "16b", 0.069, 0.051, 0.1709], ["C", "16b", 0.0773, 0.2321, 0.6564], ["C", "16b", 0.0802, 0.0419, 0.4065], ["H", "8a", 0, 0, 0.9239], ["H", "16b", 0.0271, 0.2653, 0.6977], ["H", "16b", 0.0542, 0.225, 0.5817], ["H", "16b", 0.0597, 0.0516, 0.4817], ["H", "16b", 0.0948, 0.1044, 0.3756], ["H", "16b", 0.1149, 0.0871, 0.0196], ["H", "16b", 0.1169, 0.0856, 0.2078], ["N", "8a", 0, 0, 0.3462], ["Br", "16b", 0.0982, 0.1058, 0.7195]]}}, "measured": ["Measured at 297 K: a = 13.682 Å, b = 13.926 Å and c = 12.215 Å (Bojan et al., Acta Crystallographica E, 2008; COD 2216973). The relaxed volume is 7.1% smaller. In the measured cell, the relaxed fractional coordinates put every atom but H within 0.10 Å of its measured place, and every H within 0.27 Å. A measured place of H is often rough, above all where it was found with X-rays, which hardly see H and put it too near the atom that it is bonded to."], "notes_on_the_results": {"notes": ["DFT reaches this structure both by itself and after a learned potential has taken the relaxation's first steps. No distortion of lower symmetry was looked for, except any that an order of spins or orbitals brings, so the crystal may be unstable against one.", "Its volume ends 7% smaller than in the measured structure from which it began. The calculation leaves out thermal and zero-point expansion.", "The strongest bonds, judged by their lengths, form separate C₁₀H₁₃NBr₂ groups, and the shortest contact between those is H–H at 2.50 Å. Between atoms other than H it is C–C at 3.46 Å.", "No moments survive from a start with parallel spins.", "The band gap is indirect, from Γ to a point near k = (0.53, 0.74, 0). The least direct gap lies at a point near k = (0, 0.15, 0). Here k is in the reciprocal axes of the conventional cell."]}, "run_times": {"relaxation_and_ground_state": ["The learned potential PET-MAD, first guess at the structure, which DFT may not use (52 atoms): 29 s on 4 vCPUs (AMD EPYC).", "r²SCAN+rVV10 single point, 2 runs (52 atoms, 16 k-points, spin-polarised): 13 to 14 s each on 16 vCPUs (AMD EPYC).", "r²SCAN+rVV10 relaxation, 4 runs (52 atoms): from 18 s (75 k-points, 2 steps) to 25 s (16 k-points, 10 steps) on 16 vCPUs (AMD EPYC), summing to 85 s.", "r²SCAN+rVV10 single point with band energies, 3 runs (52 atoms, 16 k-points): from 14 s (bands at 20 k-points) to 22 s (bands at 51 k-points) on 16 vCPUs (AMD EPYC), summing to 54 s.", "Together these used 46 vCPU-minutes."]}}